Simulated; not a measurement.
{"formula": "Sr2V0.75Ti0.25O4", "space_group": "I4/mmm", "property": "random alloy", "of": {"alloy": "Sr2V1-xTixO4", "x": 0.25}, "method": {"name": "r²SCAN+U (U = 1 eV on V and 1.4 eV on Ti) on a special quasirandom cell of 112 atoms, at 0 K and without the entropy of mixing; the gap is HSE06's without spin–orbit coupling, from that cell's highest filled level to its lowest empty one", "program": "The DFT code, and icet 4.0 for the arrangement", "known_error": "In our tests on seven magnetic oxides of Ti or V, HSE06's gap was 0.9 to 2.2 eV wider than the measured one."}, "notes": ["The gap is that of one small arrangement, whose outermost levels may lie on a few atoms, so it can differ in a larger cell.", "In our tests two codes' mixing energies differed by up to 1.3 meV per atom, which here would be 0.05 eV in the interaction parameter.", "HSE06 can hold up the moments of an open d shell, and open a false gap in a compound that is really a metal, or make a real gap far too wide.", "r²SCAN+U can choose the wrong magnetic order for an end member, or give one to a crystal that really has none.", "The cell holds only 4 Ti atoms, so it is a rough stand-in for a random alloy.", "The distances are means over each shared site's 6 nearest atoms.", "The formation energy is relative to fcc Sr (ferromagnetic in r²SCAN, unlike the real metal; the moments lower that metal by about 8 meV per Sr atom), V's fitted energy, Ti's fitted energy and O₂'s fitted energy."], "caution": "Some of these results are doubtful; see the notes after them.", "structure": {"cell": {"a": 3.898, "c": 12.357}, "sites": [["Sr", "4e", 0, 0, 0.3581], [{"V": 0.75, "Ti": 0.25}, "2a", 0, 0, 0], ["O", "4c", 0, 0.5, 0], ["O", "4e", 0, 0, 0.1558]], "relaxed_in": "r²SCAN+U", "starting_structure": "one between the relaxed Sr2VO4 and Sr2TiO4, both begun in the structure of Sr2VO4, which is a measured one from the Crystallography Open Database"}, "values": {"band_gap_eV": 2.47, "mixing_energy_meV_per_atom": -1.3, "interaction_parameter_eV_per_shared_site": -0.047, "formation_energy_eV_per_atom": -3.102, "net_spin_moment_μB_per_atom": 0.0, "mean_sizes_of_spin_moments_in_atomic_spheres_μB": {"V": 0.77}, "density_g_per_cm3": 5.12, "volume_Å3_per_atom": 13.41, "volume_above_vegards_law_percent": 0.0, "mean_nearest_neighbour_distances_Å": {"V–O": 1.94, "Ti–O": 1.96}}, "ground_state": {"method": "r²SCAN+U", "program": "dft", "energy_above_hull_meV_per_atom": 0}, "notes_on_the_results": {"notes": ["The cell's spins were started in the antiferromagnetic order that was found for Sr2VO4, with its ions' orbitals filled as in the end members. No other start was tried, so a lower state may exist, and a real alloy's spins may be disordered. The mixing energy is taken from each end member's own lowest state, which for Sr2TiO4 has no moments.", "A U can give moments to a compound with one d electron that really has none, as it does the metal SrVO₃, and VO₂, whose ions really pair. An end member here has similarly small moments, so the alloy's values may share that doubt.", "The structure is the supercell's average, in Sr2VO4's symmetry, and the atoms lie up to 0.07 Å from its sites. A learned potential took the relaxation's first steps, and DFT finished it."]}, "run_times": {"this_property": ["r²SCAN+U single point, 20 runs: from 5 s (7 atoms, 100 k-points, spin-polarised) to 1.9 min (14 atoms, 256 k-points, spin-polarised) on 4 vCPUs, summing to 7.6 min.", "r²SCAN+U single point (14 atoms, 144 k-points, spin-polarised, light settings): 7 s on 16 vCPUs (AMD EPYC).", "r²SCAN+U single point (14 atoms, 50 k-points, spin-polarised): 3 s on one H100 GPU.", "r²SCAN+U search for the lowest filling of the orbitals, 5 runs (spin-polarised, light settings): from 4 s to 21 min (both of those: 14 atoms, 3×3×3 k-mesh) on 4 vCPUs, summing to 27 min.", "r²SCAN+U relaxation, 2 runs (spin-polarised): 24 s (7 atoms, 243 k-points, 7 steps) and 77 s (14 atoms, 120 k-points, 16 steps) on 4 vCPUs (Intel Xeon).", "r²SCAN+U relaxation, 2 runs (14 atoms, spin-polarised): 4 s (120 k-points, 3 steps) and 4 s (200 k-points, 6 steps) on one H100 GPU.", "r²SCAN+U relaxation, 2 runs (14 atoms, spin-polarised): 17 s (200 k-points, 2 steps) and 40 s (120 k-points, 14 steps) on 16 vCPUs (AMD EPYC).", "r²SCAN+U single point (14 atoms, 48 k-points, spin-polarised): 49 s on 4 vCPUs (Intel Xeon Platinum 8375C).", "r²SCAN+U single point with band energies, 3 runs (14 atoms, 200 k-points, spin-polarised): from 22 s (bands at 17 k-points) to 68 s (bands at 128 k-points) on 4 vCPUs (Intel Xeon), summing to 2.1 min.", "The learned potential PET-MAD, first guess at the structure, which DFT may not use (7 atoms): 16 s on 4 vCPUs (AMD EPYC).", "r²SCAN+U single point, 2 runs (7 atoms): 8 s (100 k-points, spin-polarised) and 11 s (400 k-points) on 4 vCPUs (AMD EPYC).", "r²SCAN+U single point (112 atoms, 48 k-points, spin-polarised): 13 min on 16 vCPUs (AMD EPYC).", "r²SCAN+U relaxation (7 atoms, 100 k-points, 5 steps): 8 s on 4 vCPUs (AMD EPYC).", "r²SCAN+U relaxation (112 atoms, 18 k-points, spin-polarised, 5 steps): 7.6 min on 16 vCPUs (AMD EPYC).", "r²SCAN+U single point with band energies, 2 runs (7 atoms, 400 k-points): 8 s (bands at 21 k-points) and 10 s (bands at 60 k-points) on 4 vCPUs (AMD EPYC).", "r²SCAN+U single point with band energies, 3 runs (112 atoms, 48 k-points, spin-polarised): from 16 min (bands at 15 k-points) to 25 min (bands at 96 k-points) on 16 vCPUs (AMD EPYC), summing to 61 min.", "The learned potential PET-OMat, relaxations of the shaken end members, with the choice of their supercell (112 atoms): 50 s on 4 vCPUs (AMD EPYC).", "icet and the learned potential PET-OMat, search for a special quasirandom structure, and its relaxation to start DFT from (112 atoms): 37 s on 4 vCPUs (AMD EPYC).", "HSE06 single point with band energies (112 atoms, 4 k-points, bands at 3 k-points, spin-polarised): 8.2 min on 32 vCPUs (AMD EPYC).", "Together these used 29 vCPU-hours and 11 s of an H100.", "Its runs, timed or not, include those on its pure end members."]}}